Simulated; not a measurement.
{"property": "adsorption energy", "adsorbate": "SiMe2(NMe2)2", "adsorbate_name": "bis(dimethylamino)dimethylsilane", "adsorbate_formula": "C6H18N2Si", "surface": "Ru(0001), with a quarter layer of O in hcp hollows (2×2)", "series": ["Adsorption of SiMe2(NMe2)2 on metals with adsorbed O, changing the metal, with its usual cover of O", "Adsorption of SiMe2(NMe2)2 on the metals, nitrides and oxides that meet in selective deposition, changing the surface", "Adsorption of SiMe2(NMe2)2 on Ru(0001), changing how the surface is ended"], "definition": "The energy of the slab with one adsorbate, less those of the relaxed clean slab and the free adsorbate, so that a negative one means binding. It has no zero-point, thermal or spin–orbit term.", "method": "Plane-wave PAW DFT, with a dipole correction and Gaussian smearing of 0.2 eV, extrapolated to none. r²SCAN+rVV10 relaxed the slabs at a cutoff of 570 eV with a shifted 2×2 mesh, and their energies are single points with a shifted 3×3 mesh. rev-vdW-DF2 and vdW-DF2 each relaxed the lowest structure and its references again, with no search of its own (so a looser form may be lower in it) and with the slab scaled to its own lattice, at 510 eV (570 for vdW-DF2). The free adsorbate is in a box, at Γ with 0.01 eV of smearing, relaxed from a conformer that the learned potential OrbMol chose. The DFT code's cutoffs are the middle of a smooth edge, and its single points have its search for lower electronic states. The slab's runs have no spin.", "slab": "The slab was cut from the bulk crystal, with 4 atomic layers. The lowest 2 are held at the bulk's places. Its cell has 64 Ru and 4 O, and one adsorbate on one side, which is 0.99 per nm².", "search": "The learned potential PET-MAD with D3 and another learned potential proposed poses from 240 starts and 48 further moves. DFT took a few steps in 10 trials, and went on to relax 4. The search was for the whole molecule, and didn't look for its reactions, whose products may lie much lower. Starts were put in contact, so a barrier may lie between the gas and a structure here.", "known_errors": "This sort of face wasn't checked against measurements. On others r²SCAN+rVV10 mostly bound small adsorbates too strongly, with mean errors of 23% for atoms, radicals and CO on bare metals, 31% for other molecules there and 41% on bare conducting compounds. Against the RPA on its own structures, on Cu, Ru, Mo and TiN, r²SCAN+rVV10 bound molecules more strongly by 0.42 eV on average (44%, in 38 cases), and atoms and radicals by 0.45 eV (12%, in 17). rev-vdW-DF2 did so by 21% and 13%. In 70 random cases, two searches that were at least as thorough as this one differed by over 0.05 eV in five (by up to 1.2 eV, or about 50%), and in a sixth only one of them found a minimum with the molecule whole. So a lower structure is missed in a few per cent or more. In 25 cases, 1.3 to 2 times the area moved the energy by 0.02 eV on average (1%), and 0.19 at most. On ten metallic faces two more held layers moved CO's and O's energies by 0.06 eV on average (2%), and by 0.13 at most.", "adsorption_energy_eV": {"r²SCAN+rVV10": -1.54, "rev-vdW-DF2": -1.3, "vdW-DF2": -0.96}, "agreement": "The 3 functionals agree on the sign. They span 0.58 eV, or 38% of r²SCAN+rVV10's value.", "log10_of_the_desorption_rate_per_s": {"about": "Only an estimate, which takes the binding energy for the barrier. Its prefactor of 1e16 per second is assumed, and could be off by two or three powers of ten. Each 0.1 eV of error in the energy is about another, and r²SCAN+rVV10 mostly binds too strongly, so the true rate is probably higher, and may lie outside the range. A reaction may come first.", "150 °C": {"r²SCAN+rVV10": -2, "range_over_the_functionals": [-2, 5]}, "300 °C": {"r²SCAN+rVV10": 2, "range_over_the_functionals": [2, 8]}}, "in_r²SCAN+rVV10": {"geometry": {"about": "A bond here is a distance within 0.4 Å of the sum of two covalent radii, or 0.3 Å with H.", "binding": "2 of its H are each bonded to 1 Ru of the surface.", "bonds_to_the_surface": {"adsorbate H (which had bonds to 1 C) to surface Ru": {"ang": [1.94, 1.94], "bond_index_ICOBI": [0.1, 0.1]}}, "height_of_its_lowest_C_over_the_outermost_O_ang": 1.77, "its_most_changed_bonds_free_and_adsorbed_ang": {"C–H": [[1.098, 1.16], [1.101, 1.159], [1.101, 1.096], [1.101, 1.096]], "C–N": [[1.445, 1.413], [1.445, 1.413], [1.448, 1.452], [1.448, 1.452]], "Si–N": [[1.724, 1.749], [1.724, 1.748]]}, "largest_move_in_the_slab_but_for_H_ang": {"Ru": 0.02}, "shortest_distance_to_its_periodic_images_ang": 3.85}, "parts_of_the_energy_eV": {"straining_the_slab": 0.02, "straining_the_adsorbate": 0.36, "between_its_periodic_images_without_the_slab": -0.02, "joining_the_two_in_those_shapes": -1.9}, "rVV10's_term_within_the_whole_eV": -0.8, "bader_charges_e": {"net_on_the_adsorbate's_atoms": 0.26, "at_its_closest_bonds_before_and_after": {"adsorbate H (which had bonds to 1 C)": [-0.02, -0.09], "surface Ru": [-0.01, 0.0]}}, "dipole_of_the_free_adsorbate_debye": 0.06, "work_function_clean_and_covered_eV": [5.29, 3.89], "d_band_centre_of_the_clean_site_from_the_fermi_level_eV": {"Ru": -1.64}, "other_relaxed_structures": [{"binding": "2 of its H are each bonded to 1 Ru of the surface.", "closest_bonds": ["adsorbate H (which had bonds to 1 C) to surface Ru, 1.95 Å", "adsorbate H (which had bonds to 1 C) to surface Ru, 2.03 Å"], "energy_from_the_same_zero_eV": -1.43}, {"binding": "1 of its N is bonded to 1 Ru of the surface.", "closest_bonds": ["adsorbate N (which had bonds to 2 C and 1 Si) to surface Ru (which had 1 O among its neighbours), 2.46 Å"], "energy_from_the_same_zero_eV": -1.35}], "structure": {"about": "In Å, from the slab's nearest atom, with z along the outward normal.", "cell_ang": [[10.788, 0.0, 0.0], [-5.394, 9.343, 0.0], [0.0, 0.0, 28.0]], "adsorbate": ["Si -1.50 2.23 4.40", "C -3.08 1.32 4.05", "H -3.05 0.32 4.49", "H -3.93 1.84 4.49", "H -3.28 1.21 2.98", "C -1.19 2.42 6.23", "H -2.01 2.97 6.70", "H -0.27 2.96 6.46", "H -1.12 1.44 6.70", "C -0.60 4.84 3.95", "N -1.66 3.86 3.78", "C -2.73 4.34 2.99", "H -1.01 5.79 4.33", "H 0.15 4.49 4.66", "H -0.10 5.05 3.00", "H -3.07 5.33 3.30", "H -3.57 3.65 2.92", "H -2.36 4.53 1.91", "C -0.29 0.12 2.99", "N -0.17 1.28 3.79", "C 1.21 1.70 3.96", "H -1.30 -0.27 2.92", "H 0.41 -0.67 3.29", "H 0.05 0.36 1.91", "H 1.28 2.50 4.70", "H 1.63 2.07 3.02", "H 1.83 0.87 4.30"], "nearest_atoms_of_the_slab": ["Ru 0.00 0.00 0.00", "Ru -2.69 4.66 0.00", "O -5.38 3.10 1.23", "O -2.68 -1.56 1.23", "O 0.00 3.10 1.21", "Ru 0.01 4.75 0.07", "Ru 1.44 2.29 0.08", "Ru -1.43 2.28 0.06", "Ru -3.97 2.27 0.07", "Ru -2.70 0.08 0.07", "O 2.70 -1.57 1.23", "Ru -1.26 6.96 0.08", "Ru 2.71 0.08 0.08", "Ru -4.12 6.96 0.08", "Ru -5.40 4.75 0.08", "Ru -1.26 -2.40 0.08", "Ru 1.28 6.96 0.09", "Ru 3.98 2.28 0.09", "Ru -5.39 -0.01 -0.02"]}}, "as_the_other_functionals_relaxed_it": {"rev-vdW-DF2": {"lattice_longer_by_percent": 0.5, "bond_from_its_H_to_Ru_ang": 1.96}, "vdW-DF2": {"lattice_longer_by_percent": 3.6, "binding": "Its H is near enough to the surface's Ru for a long or partial bond.", "distance_from_its_H_to_Ru_ang": 2.16}}, "orbital_levels_from_the_vacuum_eV": {"about": "An empty level within 1.2 eV of the vacuum is left out.", "r²SCAN+rVV10": {"free_adsorbate": {"highest_filled": -4.92}}}, "runs_below": "They are those on the slab with its adsorbate, and any that ran out of memory. The references' had like inputs, and are left out with their warnings. The first steps were stopped after six on purpose, which the DFT code can call a failure.", "run_times": ["relaxations with a learned potential, and not DFT (95 atoms): 43 s on one shared H100.", "search for poses with the learned potential PET-MAD-S 1.6.0 and D3 (95 atoms): 1,412 s on 16 vCPUs (AMD EPYC).", "r²SCAN+rVV10 first steps from several poses in the DFT code, 3 runs (95 atoms): 390 to 829 s each on 8 vCPUs (AMD EPYC).", "r²SCAN+rVV10 relaxation, 3 runs (95 atoms): 155 to 390 s each on 8 vCPUs (AMD EPYC, Intel Xeon).", "r²SCAN+rVV10 single point, 3 runs (95 atoms): 543 to 1,186 s each on 8 vCPUs (AMD EPYC, Intel Xeon).", "rev-vdW-DF2 relaxation (95 atoms): 126 s on 8 vCPUs (AMD EPYC).", "rev-vdW-DF2 single point (95 atoms): 88 s on 8 vCPUs (AMD EPYC).", "vdW-DF2 relaxation (95 atoms): 413 s on 8 vCPUs (Intel Xeon).", "vdW-DF2 single point (95 atoms): 165 s on 8 vCPUs (Intel Xeon)."]}